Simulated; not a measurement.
{"formula": "Hf6IrN4", "space_group": "Cmcm", "property": "band gap", "method": {"name": "HSE06, without phonons or spin–orbit coupling, but for the values that name the coupling", "program": "dft", "known_error": "In our tests HSE06 closed several narrow gaps, of up to 0.3 eV, and an optical one of 0.75 eV. A zero can also be false where the real crystal has a lower symmetry."}, "notes": ["The calculation keeps the crystal's symmetry, so it could miss a gap that needs orbitals or charges to order, or atoms to pair."], "values": {"band_gap_eV": 0.0, "band_gap_with_spin_orbit_eV": 0.0}, "structure": {"cell": {"a": 3.25, "b": 10.948, "c": 17.02}, "sites": [["Hf", "4a", 0, 0, 0], ["Hf", "4c", 0, 0.149, 0.25], ["Hf", "8f", 0, 0.2744, 0.5809], ["Hf", "8f", 0, 0.459, 0.1518], ["Ir", "4c", 0, 0.8374, 0.25], ["N", "8f", 0, 0.095, 0.1185], ["N", "8f", 0, 0.3618, 0.038]], "relaxed_in": "r²SCAN", "starting_structure": "a calculated one from the Alexandria database"}, "ground_state": {"method": "r²SCAN", "program": "dft", "energy_above_hull_meV_per_atom": 33, "band_gap_eV": 0.0, "band_gap_with_spin_orbit_eV": 0.0, "magnetic_order": "none"}, "notes_on_the_results": {"notes": ["When HSE06 is made self-consistent with spin–orbit coupling, there is still no gap."]}, "run_times": {"this_property": ["HSE06 single point with band energies (22 atoms, 54 k-points, bands at 14 k-points): 2.2 min on 16 vCPUs (Intel Xeon).", "HSE06 single point (22 atoms, 54 k-points): 85 s on 16 vCPUs (Intel Xeon).", "r²SCAN+SOC single point with band energies (22 atoms, 80 k-points, with a search for the band edges over many further k-points): 4.2 min on 16 vCPUs (Intel Xeon).", "HSE06+SOC single point with band energies (22 atoms, 54 k-points, bands at 4 k-points): 51 min on 8 vCPUs (Intel Xeon).", "Together these used 8.9 vCPU-hours."]}}